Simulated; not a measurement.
{"formula": "La4Ni", "space_group": "I4/m", "property": "Bader charges", "method": {"name": "r²SCAN, with Bader's analysis of the density", "program": "our DFT code", "known_error": "In our tests on over 100 crystals, our DFT code's and VASP's mean charges of an element differed by 0.01 e in the median, and by about 0.3 e at most, in perchlorates, where our DFT code's match a calculation with all the electrons."}, "notes": ["A Bader charge is not an oxidation state: in a salt it's usually smaller, and in an alloy it also counts how the atoms share the space.", "Our own script averages the atoms' charges, and gives any maximum of the density on a bond between two like atoms of a non-metal or metalloid to those atoms.", "Electrons between the atoms, as in an electride, count as an atom's unless the density has a maximum there."], "caution": "The crystal's structure or ground state is in some doubt; see the notes after the results.", "structure": {"cell": {"a": 9.289, "c": 3.693}, "sites": [["La", "8h", 0.2496, 0.4302, 0], ["Ni", "2a", 0, 0, 0]], "relaxed_in": "r²SCAN", "starting_structure": "a calculated one from the Alexandria database"}, "values": {"mean_charges_e": {"La": 0.42, "Ni": -1.67}, "mean_basin_volumes_Å3": {"La": 33.2, "Ni": 26.3}}, "ground_state": {"method": "r²SCAN", "program": "our DFT code", "energy_above_hull_meV_per_atom": 51, "magnetic_order": "antiferromagnetic"}, "notes_on_the_results": {"notes": ["The remaining notes are on the crystal's structure and ground state.", "DFT often gives a metal weak moments that the real one lacks, so this one's may not be real."]}, "run_times": {"this_property": ["Our DFT code, r²SCAN single point with Bader charges, 2 runs (5 atoms, 648 k-points, spin-polarised): 42 to 43 s each on 16 vCPUs (Intel Xeon)."]}}